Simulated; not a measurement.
{"formula": "CuMoO4", "space_group": "P2_1/c", "property": "refractive index and optical absorption", "method": {"name": "r²SCAN by independent particles, moved to HSE06's gap, without excitons, local fields, phonons or spin–orbit coupling", "program": "dft", "known_error": "We have no test on magnets, and in our tests on 54 other crystals with direct gaps over 1.2 eV, it missed the refractive index measured below the gap by 3% on average."}, "notes": ["The onsets share the error of HSE06's gap. In our tests on nine magnetic oxides of copper, HSE06's gap was always wider than the measured one, by 1.4 eV on average.", "The remaining notes are on the crystal's structure and ground state.", "r²SCAN can choose the wrong magnetic order, or give one to a crystal that really has none."], "caution": "Some of these results are doubtful; see the notes after them.", "values": {"refractive_index_at_long_wavelengths": 2.1, "electronic_permittivity": 4.4, "refractive_index_at_589_nm": 2.16, "refractive_index_at_589_nm_by_polarisation": {"perpendicular to the ab plane": 2.1, "along b": 2.14, "along a": 2.23}, "birefringence_at_long_wavelengths": 0.113, "birefringence_at_589_nm": 0.134, "abbe_number": 24, "onset_of_direct_absorption_at_1_per_μm_eV": 3.84, "onset_above_band_gap_eV": 0.07, "onset_of_direct_absorption_at_10_per_μm_eV": 3.99, "direct_absorption_at_589_nm_per_μm": 0, "efficiency_of_an_ideal_solar_cell_0.5_μm_thick_by_direct_absorption_percent": 0.2}, "structure": {"cell": {"a": 8.255, "b": 9.395, "c": 9.926, "beta": 125.85}, "sites": [["Cu", "4e", 0.0132, 0.0044, 0.1719], ["Cu", "4e", 0.4118, 0.5065, 0.7354], ["Mo", "4e", 0.1512, 0.6895, 0.1119], ["Mo", "4e", 0.3634, 0.2261, 0.9107], ["O", "4e", 0.0538, 0.1481, 0.5837], ["O", "4e", 0.1077, 0.6221, 0.2542], ["O", "4e", 0.1549, 0.6102, 0.6022], ["O", "4e", 0.1903, 0.1363, 0.9309], ["O", "4e", 0.2611, 0.1081, 0.288], ["O", "4e", 0.355, 0.6078, 0.1253], ["O", "4e", 0.4548, 0.7168, 0.8891], ["O", "4e", 0.4778, 0.1046, 0.8579]], "relaxed_in": "r²SCAN", "starting_structure": "a calculated one from the Open Quantum Materials Database"}, "ground_state": {"method": "r²SCAN", "program": "dft", "energy_above_hull_meV_per_atom": 0, "magnetic_order": "antiferromagnetic"}, "notes_on_the_results": {"notes": ["Every transition is moved up by 2.24 eV, which makes the least direct gap 3.77 eV, as in HSE06. That is also its band gap.", "The transition across r²SCAN's least direct gap is forbidden or nearly so: its Kane energy 2|p|²/m is under 0.01 eV. The first transition at that point whose mean Kane energy is 1 eV or more lies 2.16 eV higher.", "The polarisations' onsets lie close together: their spread, from where one reaches 1 per μm to where all do, is 0.06 eV.", "Up to 11 eV, the mean ε₂, smoothed by 0.1 eV, has peaks of 1.4 at 4.1 eV, 5.5 at 7.3 eV and 5.1 at 8.3 eV.", "The shift exceeds the gap that it corrects, so the strength of the absorption near the edge is uncertain. Where that absorption is strong, the index is uncertain too, even at long wavelengths. In a magnet one shift for all transitions is crude, and those within an ion's own shell, which colour many such crystals, are missing.", "The remaining notes are on the crystal's structure and ground state.", "Without a U, the gap in r²SCAN of a compound with moments on an open d shell can be several times too narrow."]}, "run_times": {"this_property": ["HSE06 single point with band energies (96 atoms, 4 k-points, bands at 2 k-points, spin-polarised): 1.9 min on 32 vCPUs (Intel Xeon).", "r²SCAN single point with independent-particle optics (96 atoms, 36 k-points, 18-point k-mesh for the optics, 808 bands, k·p interpolation between the k-points, spin-polarised): 7.1 min on 16 vCPUs (AMD EPYC).", "r²SCAN single point with independent-particle optics (96 atoms, 36 k-points, 1 k-point for the optics, 212 empty bands, spin-polarised): 10 min on 16 vCPUs (Intel Xeon).", "Together these used 5.7 vCPU-hours."]}}